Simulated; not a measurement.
{"material": "Pm-3m TaIr₃(100) on Cmcm NiB(110)", "family": "joints between two conductors", "design": {"substrate": "NiB", "film": "TaIr3", "fit": 1}, "method": "One abrupt interface between two stoichiometric slabs in vacuum, at 0 K, with the film strained to the substrate. Indices are on the axes of each space group's standard setting. Each crystal was relaxed beforehand in r²SCAN+rVV10 in VASP. The learned potential PET-MAD ranked its faces and endings, and with D3 chose the arrangement, and but for magnetic metals and some other magnets set the film's thinning and inner displacements and each slab's far face, which DFT holds as they are. r²SCAN+rVV10 in our DFT code (PAW, 480 eV, dipole correction) relaxed up to 6 Å on each side of the interface, and the same atoms of each slab alone, for up to three pairs of endings. The values are those of the pair with the highest work of separation less the cost of its two cuts, which is the potential's less what the bare slabs gain in DFT.", "check_against_measurements": {"summary": "The works were compared with published values for 30 pairs. The 6 pairs of solid elements, whose values rest on estimated surface energies, were 0.27 J/m² off (root mean square), but the 24 of a metal on a carbide, nitride or boride, mostly measured as liquid drops and then raised by 28% (the median by which the solid metals' calculated surface energies exceed their liquids' measured surface tensions), were 1.3 J/m² too high on average, and their differences hardly beat predicting none (1.15 against 1.26 J/m²). The work functions of 41 faces, nearly all of elements, were 0.31 eV off, and 0.11 eV too low on average. Works between other compounds, and the distance, are unchecked. About a fifth of the library was added after this comparison: most of its magnets, ordered alloys and semimetals, every crystal of over 24 atoms, and those with Pr, Nd or a noble gas.", "properties": {"work of separation": {"bar": "missed, with an error in a change of 1.18 J/m², against a bar of 0.45 and 1.44 for predicting no change", "least_change_taken_as_resolved": "1.45 J/m²"}, "contact potential": {"bar": "missed, with an error in a change of 0.41 eV, against a bar of 0.30 and 0.82 for predicting no change", "least_change_taken_as_resolved": "0.45 eV"}}}, "warnings": ["Nothing tests how far the two crystals would react in time, or whether this interface could be grown. Other faces, endings or oxygen contents can give very different values."], "caution": "Some of these results are doubtful; see the notes after them.", "substrate": {"formula": "NiB", "space_group": "Cmcm", "lattice_lengths_A": [2.908, 7.304, 2.959], "face": "(110)", "cells_in_the_ending": 1, "outer_planes_before_relaxing": "Ni, B at 0.8 Å, B at 1.1 Å, Ni at 1.9 Å", "on_the_relaxed_bare_face": "each element's outermost atom lies at a depth of 0.0 Å for B and 0.1 Å for Ni", "bare_work_function_eV": 4.89}, "film": {"formula": "TaIr3", "space_group": "Pm-3m", "lattice_lengths_A": [3.886, 3.886, 3.886], "face": "(100)", "cells_in_the_ending": 1, "outer_planes_before_relaxing": "TaIr, Ir₂ at 1.9 Å", "on_the_relaxed_bare_face": "each element's outermost atom lies at a depth of 0.0 Å for Ir and 0.0 Å for Ta", "note": "The lattice lengths are the unstrained crystal's, and the bare levels the strained film's.", "bare_work_function_eV": 5.05}, "fit": "3 cells of TaIr₃(100) on 4 of NiB(110), with [010] along [1-10], in 46.5 Å² and 100 atoms; the film is strained by +1.5% and +1.1% in the plane and −0.8% along its normal", "values": {"work_of_separation_J_per_m2": 4.51, "shortest_distance_across_A": 2.14, "contact_potential_eV": 0.16}, "standard_errors": {}, "definitions": {"work_of_separation_J_per_m2": "The energy to part the interface into two relaxed slabs, with the film still strained.", "shortest_distance_across_A": "The shortest distance between an atom of the substrate and one of the film.", "contact_potential_eV": "The film's work function less the substrate's, on the bare faces that join."}, "search": ["the learned potential PET-MAD, with D3's dispersion, relaxed 32 placings of 2 pairs of endings, and has a work of separation of 4.72 J/m² for this one", "NiB ends, before relaxing and in one cell of its face, in Ni, B at 0.8 Å, B at 1.1 Å, Ni at 1.9 Å", "TaIr₃ ends, before relaxing and in one cell of its face, in TaIr, Ir₂ at 1.9 Å"], "other_endings": ["in the same DFT with TaIr₃ ending in Ir₂, TaIr at 1.9 Å, which ranks 0.37 J/m² behind: contact potential +0.15 eV and work of separation 4.16 J/m², with a bare work function of 5.04 eV for TaIr₃ and Ir–B nearest across (its joined cell's furthest atom, of Ir, moved 0.52 Å; less sure, for a rearranged bare slab)"], "bonding": "shortest distance across 2.14 Å (Ir–B, the film's atom first); contacts within 1.17 times their covalent radii and 0.7 Å of both atoms' shortest: Ir–B 4.3 per nm² at 2.14 Å, Ta–B 10.7 per nm² at 2.31–2.50 Å, Ir–Ni 8.6 per nm² at 2.48–2.55 Å, Ta–Ni 12.9 per nm² at 2.58–2.89 Å", "structure": {"cell_A": [[0.0, 3.931, 0.0], [-11.836, 0.0, 0.0], [0.0, 0.0, 34.56]], "symbols": "Ni B B Ni Ni B B Ni Ni B B Ni Ni B B Ni Ni B B Ni Ni B B Ni Ni B B Ni Ni B B Ni Ni B B Ni Ni B B Ni Ni B B Ni Ni B B Ni Ni B B Ni Ni B B Ni Ni B B Ni Ni B B Ni Ir Ir Ta Ir Ir Ir Ta Ir Ir Ir Ta Ir Ir Ir Ta Ir Ir Ir Ta Ir Ir Ir Ta Ir Ir Ir Ta Ir Ir Ir Ta Ir Ir Ir Ta Ir", "substrate_atoms": 64, "positions_from_the_learned_potential_A": [[-6.66, 2.69, 6.82], [-6.66, 0.74, 7.29], [-8.14, 3.72, 7.54], [-8.14, 1.68, 8.46], [-6.66, 3.68, 9.27], [-6.66, 1.73, 10.0], [-8.14, 0.78, 10.37], [-8.14, 2.78, 11.13], [-6.61, 0.81, 11.9], [-6.64, 2.79, 12.69], [-8.11, 1.82, 13.02], [-8.09, 3.79, 13.71], [-6.72, 1.86, 14.61], [-6.74, 3.73, 15.51], [-7.92, 2.58, 16.49], [-8.4, 0.61, 16.05], [-3.7, 2.69, 6.82], [-3.7, 0.74, 7.29], [-5.18, 3.72, 7.54], [-5.18, 1.68, 8.46], [-3.7, 3.68, 9.27], [-3.7, 1.73, 10.0], [-5.18, 0.78, 10.37], [-5.18, 2.78, 11.13], [-3.7, 0.82, 11.94], [-3.7, 2.82, 12.73], [-5.17, 1.87, 13.1], [-5.19, 3.86, 13.86], [-3.7, 1.93, 14.67], [-3.69, 0.01, 15.56], [-5.18, 2.95, 15.8], [-5.3, 1.01, 16.37], [-0.74, 2.69, 6.82], [-0.74, 0.74, 7.29], [-2.22, 3.72, 7.54], [-2.22, 1.68, 8.46], [-0.74, 3.68, 9.27], [-0.74, 1.73, 10.0], [-2.22, 0.78, 10.37], [-2.22, 2.78, 11.13], [-0.78, 0.81, 11.9], [-0.76, 2.79, 12.69], [-2.22, 1.87, 13.1], [-2.21, 3.86, 13.86], [-0.67, 1.85, 14.61], [-0.65, 3.71, 15.53], [-2.21, 2.94, 15.8], [-2.08, 1.0, 16.36], [-9.62, 2.69, 6.82], [-9.62, 0.74, 7.29], [-11.1, 3.72, 7.54], [-11.1, 1.68, 8.46], [-9.62, 3.68, 9.27], [-9.62, 1.73, 10.0], [-11.1, 0.78, 10.37], [-11.1, 2.78, 11.13], [-9.62, 0.8, 11.88], [-9.62, 2.82, 12.63], [-11.12, 1.82, 13.02], [-11.14, 3.79, 13.71], [-9.62, 1.77, 14.3], [-9.6, 2.82, 15.93], [-11.29, 2.57, 16.48], [-10.82, 0.6, 16.05], [-7.63, 3.23, 27.74], [-9.6, 1.27, 27.74], [-9.6, 3.24, 25.99], [-7.63, 1.27, 25.94], [-7.63, 3.23, 23.98], [-9.6, 1.27, 23.98], [-9.6, 3.24, 22.1], [-7.65, 1.26, 22.07], [-7.62, 3.25, 20.12], [-9.6, 1.27, 20.07], [-9.6, 3.25, 18.2], [-7.55, 1.36, 18.24], [-3.68, 3.23, 27.74], [-5.65, 1.27, 27.74], [-5.65, 3.24, 25.99], [-3.68, 1.27, 25.94], [-3.68, 3.23, 23.98], [-5.66, 1.27, 23.98], [-5.66, 3.23, 22.12], [-3.68, 1.26, 22.08], [-3.68, 3.23, 20.13], [-5.66, 1.25, 20.16], [-5.62, 3.18, 18.21], [-3.68, 1.26, 18.31], [-11.57, 3.23, 27.74], [-1.71, 1.27, 27.74], [-1.71, 3.24, 25.99], [-11.58, 1.27, 25.94], [-11.58, 3.23, 23.98], [-1.71, 1.27, 23.98], [-1.71, 3.23, 22.11], [-11.56, 1.26, 22.07], [-11.59, 3.25, 20.12], [-1.71, 1.25, 20.16], [-1.74, 3.17, 18.21], [-11.65, 1.36, 18.24]], "relaxed_positions_A": [[-6.66, 2.69, 6.82], [-6.66, 0.74, 7.29], [-8.14, 3.72, 7.54], [-8.14, 1.68, 8.46], [-6.66, 3.68, 9.27], [-6.66, 1.73, 10.0], [-8.14, 0.78, 10.37], [-8.14, 2.78, 11.13], [-6.62, 0.79, 11.92], [-6.63, 2.78, 12.7], [-8.11, 1.81, 13.02], [-8.08, 3.78, 13.72], [-6.73, 1.84, 14.64], [-6.75, 3.68, 15.56], [-7.93, 2.55, 16.55], [-8.42, 0.58, 16.08], [-3.7, 2.69, 6.82], [-3.7, 0.74, 7.29], [-5.18, 3.72, 7.54], [-5.18, 1.68, 8.46], [-3.7, 3.68, 9.27], [-3.7, 1.73, 10.0], [-5.18, 0.78, 10.37], [-5.18, 2.78, 11.13], [-3.7, 0.79, 11.97], [-3.7, 2.8, 12.76], [-5.17, 1.85, 13.12], [-5.2, 3.85, 13.88], [-3.7, 1.9, 14.71], [-3.7, -0.02, 15.59], [-5.19, 2.92, 15.84], [-5.32, 0.97, 16.4], [-0.74, 2.69, 6.82], [-0.74, 0.74, 7.29], [-2.22, 3.72, 7.54], [-2.22, 1.68, 8.46], [-0.74, 3.68, 9.27], [-0.74, 1.73, 10.0], [-2.22, 0.78, 10.37], [-2.22, 2.78, 11.13], [-0.78, 0.79, 11.92], [-0.77, 2.78, 12.7], [-2.23, 1.85, 13.12], [-2.2, 3.85, 13.88], [-0.66, 1.84, 14.64], [-0.64, 3.68, 15.56], [-2.21, 2.92, 15.84], [-2.06, 0.97, 16.4], [-9.62, 2.69, 6.82], [-9.62, 0.74, 7.29], [-11.1, 3.72, 7.54], [-11.1, 1.68, 8.46], [-9.62, 3.68, 9.27], [-9.62, 1.73, 10.0], [-11.1, 0.78, 10.37], [-11.1, 2.78, 11.13], [-9.62, 0.79, 11.89], [-9.62, 2.82, 12.64], [-11.12, 1.81, 13.02], [-11.15, 3.78, 13.72], [-9.62, 1.77, 14.31], [-9.61, 2.6, 16.05], [-11.29, 2.54, 16.55], [-10.81, 0.58, 16.08], [-7.63, 3.2, 27.78], [-9.61, 1.24, 27.78], [-9.61, 3.21, 26.03], [-7.64, 1.24, 25.97], [-7.64, 3.2, 24.02], [-9.61, 1.24, 24.02], [-9.61, 3.21, 22.13], [-7.65, 1.23, 22.1], [-7.62, 3.22, 20.16], [-9.61, 1.25, 20.11], [-9.61, 3.22, 18.28], [-7.54, 1.33, 18.27], [-3.69, 3.2, 27.78], [-5.66, 1.24, 27.78], [-5.66, 3.21, 26.03], [-3.69, 1.24, 25.97], [-3.69, 3.2, 24.02], [-5.66, 1.24, 24.02], [-5.67, 3.2, 22.15], [-3.69, 1.23, 22.12], [-3.69, 3.2, 20.18], [-5.66, 1.23, 20.2], [-5.62, 3.15, 18.27], [-3.69, 1.24, 18.34], [-11.58, 3.2, 27.78], [-1.72, 1.24, 27.78], [-1.72, 3.21, 26.03], [-11.58, 1.24, 25.97], [-11.58, 3.2, 24.02], [-1.72, 1.24, 24.02], [-1.71, 3.2, 22.15], [-11.56, 1.23, 22.1], [-11.6, 3.22, 20.16], [-1.72, 1.23, 20.2], [-1.77, 3.15, 18.27], [-11.68, 1.33, 18.27]], "largest_force_eV_per_A": 0.037}, "notes_on_the_results": {"warnings": ["The joined cell has rearranged, moving an atom of B in NiB by 1.4 Å, and another search could end elsewhere.", "Alone, the slab of NiB has rearranged, moving an atom of B by 1.2 Å. Its bare levels are that slab's, and the work is measured against it."]}, "run_times": ["structure search with the learned potential PET-MAD and D3 (100 atoms): 191 s on 16 vCPUs (AMD EPYC).", "r²SCAN+rVV10 relaxation of a slab in our DFT code, 5 runs (36 to 100 atoms): 79 to 417 s each on 16 vCPUs (Intel Xeon).", "r²SCAN+rVV10 single point of a slab in our DFT code, 5 runs (36 to 100 atoms): 33 to 266 s each on 16 vCPUs (Intel Xeon)."]}